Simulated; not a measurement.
{"formula": "Y2RuAl3", "space_group": "R-3m", "property": "Mössbauer parameters", "of": {"nucleus": "99Ru"}, "method": {"name": "r²SCAN", "program": "dft", "known_error": "In our tests its isomer shifts missed 11 measured ones by 0.06 mm/s on average, of a range of 1.9."}, "notes": ["The parameters are for atoms at rest. Velocities are for the γ ray of 89.4 keV. The coupling is eQVzz, for the excited level's tabulated quadrupole moment Q of +231 mb (Stone, IAEA, INDC(NDS)-0833, 2021).", "The isomer shift is against Ru metal, from the density at the nucleus by a straight line that is fitted to the measured shifts of 11 sites. Four of those are complex ions, which we calculated in salts of our own choice. We haven't compared this nucleus's calculated couplings with measured ones."], "caution": "The crystal's structure or ground state is in some doubt; see the notes after the results.", "values": {"sites": {"Ru": {"isomer_shift_mm_per_s": -0.33, "quadrupole_coupling_mm_per_s": 0.24, "Vzz_1e21_V_per_m2": 3.12, "asymmetry": 0, "Vzz_axis": "along c"}}}, "structure": {"cell": {"a": 5.471, "c": 13.276}, "sites": [["Y", "6c", 0, 0, 0.3733], ["Ru", "3a", 0, 0, 0], ["Al", "9d", 0.5, 0, 0.5]], "relaxed_in": "r²SCAN", "starting_structure": "a calculated one from the Alexandria database"}, "ground_state": {"method": "r²SCAN", "program": "dft", "energy_above_hull_meV_per_atom": 59, "magnetic_order": "none"}, "notes_on_the_results": {"notes": ["By Löwdin's projections, Ru's d orbitals hold 7.54 electrons, and dxy + dx²−y² − (dxz + dyz)/2 − dz² is +0.10, with z along the axis of Vzz. These counts move charge from anions to cations, so they compare only between sites with like neighbours, and to about 0.03 electron. A positive imbalance makes Vzz more positive, but uneven p orbitals, which aren't counted, often outweigh it.", "The remaining notes are on the crystal's structure and ground state.", "The crystal lies 59 meV per atom above another structure of this formula, one built by analogy with a form of Sc₂RuAl₃, in space group P6_3/mmc."]}, "run_times": {"this_property": ["r²SCAN single point with electric field gradients (6 atoms, 15×15×15 k-mesh): 9 s on 16 vCPUs (AMD EPYC).", "r²SCAN single point with electric field gradients (6 atoms, 12×12×12 k-mesh): 8 s on 4 vCPUs (AMD EPYC).", "r²SCAN single point (6 atoms, 9×9×9 k-mesh): 6 s on 4 vCPUs (AMD EPYC).", "Together these used 3.3 vCPU-minutes."]}}